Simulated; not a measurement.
{"formula": "PdPt14Ge", "space_group": "Cmmm", "property": "optical response and colour of a metal", "method": {"name": "r²SCAN", "program": "dft", "known_error": "In our tests on 21 metals, its reflectance near 633 nm missed the measured one by 4 percentage points in the median, but by 19 to 28 in copper, TiN and AuAl₂, and in an earlier test by 38 in VN."}, "notes": ["The spectrum is that of independent particles, without local fields or spin–orbit coupling. The free electrons' damping isn't calculated, but taken as 0.1 eV. The transitions between bands are smeared by 0.1 eV, and their lifetimes, which would smooth peaks and dips, are left out.", "A reflectance is a flat surface's at normal incidence, and the colour is that of its mirror reflection in daylight. They and ε are means over polarisations. The film is free-standing and has that mean ε, and the sunlight is AM1.5G. The sphere is far smaller than the wavelength, and a value for a range is a mean over photon energy.", "The lowest plasmon is taken as the first energy at which ε₁ rises through zero with an ε₂ under 2, or under 5 if that zero is sharp. The strongest peak of energy loss can lie far higher. Over 8 eV ε₁ often grazes zero, so the plasmon can be many eV wide, and another zero could have counted. Its energy hasn't been tested against measurement."], "values": {"unscreened_plasma_energy_of_free_electrons_eV": 6.89, "least_unscreened_plasma_energy_over_polarisations_eV": 6.09, "polarisation_of_plasmon_and_onset": "along a", "lowest_plasmon_eV": 23.03, "interband_onset_eV": null, "reflectance_percent": {"450 nm": 66, "550 nm": 72, "633 nm": 76, "650 nm": 77}, "permittivity_at_633_nm": {"ε1": -20, "ε2": 19}, "interband_ε2": {"0.5 eV": 128, "0.75 eV": 70, "1 eV": 42, "1.25 eV": 30, "1.5 eV": 25, "2 eV": 18, "3 eV": 11, "5 eV": 5.9}, "plasmonic_quality_−ε1/ε2_at_633_nm": 1.1, "colour_CIELAB": {"L*": 88, "a*": 1, "b*": 5, "C*": 5}, "sunlight_absorbed_by_an_opaque_piece_percent": 21, "daylight_through_a_10_nm_film_percent": 21, "width_of_hyperbolic_range_eV": 0.0, "absorption_of_a_small_sphere_in_water_um2_per_um3": {"400 to 700 nm": 14, "700 to 1350 nm": 2.0}, "mean_interband_ε2_from_800_to_2500_nm": 51}, "structure": {"cell": {"a": 5.435, "b": 9.522, "c": 9.531}, "sites": [["Pd", "2a", 0, 0, 0], ["Pt", "2c", 0.5, 0, 0.5], ["Pt", "2d", 0, 0, 0.5], ["Pt", "4e", 0.25, 0.25, 0], ["Pt", "4f", 0.25, 0.25, 0.5], ["Pt", "8n", 0, 0.2476, 0.2499], ["Pt", "8o", 0.2535, 0, 0.2449], ["Ge", "2b", 0.5, 0, 0]], "relaxed_in": "r²SCAN", "starting_structure": "a calculated one from the Alexandria database"}, "ground_state": {"method": "r²SCAN", "program": "dft", "energy_above_hull_meV_per_atom": 31, "magnetic_order": "none"}, "notes_on_the_results": {"notes": ["The free electrons' plasma energy is 6.89 eV (7.3 along a, 7.2 along b and 6.1 along c). The plasmon is given for light polarised along a, where the crystal conducts best. That polarisation's ε₁ first rises through zero at 6.77 eV, but with an ε₂ of 4.6 that is too damped to count as a plasmon. With such a loss a zero counts only if its width is under a fifth of its energy, and this one's width is 6.69 eV. The lowest zero that is sharp, or has little loss, is the plasmon at 23.03 eV.", "For light polarised along a, the ε₂ of the transitions between bands is already over 1 at 0.3 eV, the lowest energy that is looked at, so no onset is given. A clear window, in which it stays under 1 just above the plasmon, is looked for only where the plasmon lies under 5 eV.", "At 633 nm, depending on the polarisation, it reflects 79% along a, 75% along b and 75% along c, a contrast of 4 points.", "The absorption of a small sphere of it in water has no strong, clear peak between 0.5 and 5 eV, but rises to 87 μm² per μm³ by 5 eV. The sphere's plasmon needs ε₁ near −3.5 and a small ε₂.", "From 6.78 eV to 7.55 eV, ε₁ is negative for one polarisation and positive for another. But to count as hyperbolic it has to be larger in size than ε₂ in both, and no such range is 0.05 eV wide. Within that stretch it comes nearest at 7.28 eV, where ε is 0.26 + 4.8i along a, −0.09 + 4.5i along b and −0.31 + 4.5i along c."]}, "run_times": {"this_property": ["r²SCAN single point with independent-particle optics (16 atoms, 256 k-points, 296 bands, k·p interpolation between the k-points): 16 min on 4 vCPUs (Intel Xeon)."]}}